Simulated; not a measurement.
{"formula": "LaAu9Bi2", "space_group": "R-3m", "property": "relaxed structure and formation energy", "method": {"name": "r²SCAN", "program": "dft", "known_error": "On alloys and other crystals with few anions or none in our tests, it missed measured formation enthalpies by 0.05 eV per atom and volumes by 1.5% on average. Its competing phases and elements may have used any of our builds. Put on one zero, their energies agreed within 0.13 meV per atom in nine of ten, but about one magnetic run in fifty ended in another state."}, "notes": ["The values with spin–orbit coupling rest on a further run, with no atom moved. All the others leave it out.", "The hull is built from a list of measured and predicted phases of these elements, in the same method. Most of those were relaxed by a learned potential and then loosely by DFT, which in a few left the potential's cell as it was.", "In our tests the cohesive energies of 22 transition metals missed by 0.4 eV per atom on average, and a compound carries its elements' errors in proportion.", "Without spin–orbit coupling, which lowers free atoms of Tl, Pb, Bi and Po, the cohesive energy is too high.", "The states at the Fermi level are averaged over about 0.1 eV.", "A label such as Au1 counts that element's sites, in the structure's order.", "The formation energy is relative to double hcp La, fcc Au and rhombohedral Bi.", "Our list of phases has no other structure of this formula, so none was compared."], "structure": {"cell": {"a": 5.618, "c": 28.07}, "sites": [["La", "3a", 0, 0, 0], ["Au", "3b", 0, 0, 0.5], ["Au", "6c", 0, 0, 0.333], ["Au", "18h", 0.1657, 0.8343, 0.2505], ["Bi", "6c", 0, 0, 0.1449]], "relaxed_in": "r²SCAN", "before_relaxation": {"source": "a calculated one from the Alexandria database", "space_group": "R-3m", "cell": {"a": 5.661, "c": 28.404}, "sites": [["La", "3a", 0, 0, 0], ["Au", "3b", 0, 0, 0.5], ["Au", "6c", 0, 0, 0.3332], ["Au", "18h", 0.1656, 0.8344, 0.2504], ["Bi", "6c", 0, 0, 0.1467]]}}, "values": {"formation_energy_eV_per_atom": -0.25, "energy_above_hull_meV_per_atom": 36, "cohesive_energy_eV_per_atom": 3.53, "band_gap_eV": 0.0, "states_at_fermi_level_per_eV_per_atom": 0.39, "unenhanced_sommerfeld_coefficient_mJ_per_K2_per_mol_of_atoms": 0.92, "density_g_per_cm3": 15.12, "volume_Å3_per_atom": 21.32, "magnetic_order": "none", "formation_energy_with_spin_orbit_eV_per_atom": -0.243, "band_gap_with_spin_orbit_eV": 0.0, "states_at_fermi_level_with_spin_orbit_per_eV_per_atom": 0.35, "dimensions_of_bonding": 3, "is_polar": false, "nearest_neighbours_Å": {"Au–Au": 2.79, "La–Au": 3.24, "Au–Bi": 3.3}, "neighbours": {"La": "18 Au (6 at 3.24 and 12 at 3.65 Å) and 2 Bi at 4.07 Å", "Au1": "6 Au at 2.86 Å and 6 Bi at 3.30 Å [icosahedron]", "Au2": "9 Au (3 at 2.82, 3 at 2.85 and 3 at 3.24 Å) and 3 La at 3.24 Å", "Au3": "7 Au at 2.79 to 2.86 Å, 3 Bi (2 at 3.31 and 1 at 3.38 Å) and 2 La at 3.65 Å [icosahedron]", "Bi": "12 Au (3 at 3.30, 6 at 3.31 and 3 at 3.38 Å), 3 Bi at 3.47 Å and 1 La at 4.07 Å"}, "lowest_mixture_of_other_formulas": [{"formula": "LaAu6", "space_group": "C2/c", "share_of_atoms": 0.583, "formation_energy_eV_per_atom": -0.484, "structure_is_by_analogy": true}, {"formula": "AuBi", "space_group": "P6_3/mmc", "share_of_atoms": 0.333, "formation_energy_eV_per_atom": -0.012, "structure_is_from": "Alexandria"}, {"formula": "Au", "share_of_atoms": 0.083}], "energy_above_that_mixture_meV_per_atom": 36}, "notes_on_the_results": {"notes": ["DFT reaches this structure both by itself and after a learned potential has taken the relaxation's first steps. No distortion of lower symmetry was looked for, except any that an order of spins or orbitals brings, so the crystal may be unstable against one.", "No lower state came from starting with parallel spins."]}, "run_times": {"relaxation_and_ground_state": ["The learned potential PET-MAD, first guess at the structure, which DFT may not use (12 atoms): 18 s on 4 vCPUs (AMD EPYC).", "r²SCAN single point, 5 runs (12 atoms): from 10 s (32 k-points, spin-polarised) to 23 s (196 k-points, spin-polarised, light settings) on 4 vCPUs, summing to 83 s.", "r²SCAN relaxation, 3 runs (12 atoms): from 11 s (196 k-points, 4 steps) to 17 s (196 k-points, 6 steps) on 16 vCPUs, summing to 42 s.", "r²SCAN relaxation, 2 runs (12 atoms, 64 k-points, 4 steps): 13 to 16 s each on 4 vCPUs.", "r²SCAN single point with band energies (12 atoms, 196 k-points, bands at 98 k-points): 10 s on 16 vCPUs (AMD EPYC).", "r²SCAN single point with density of states (12 atoms, 75 k-points, 600-point k-mesh for the density of states): 10 s on 16 vCPUs (Intel Xeon).", "r²SCAN+SOC single point with density of states (12 atoms, 75 k-points, 600-point k-mesh for the density of states): 31 s on 16 vCPUs (AMD EPYC).", "Together these used 33 vCPU-minutes."]}}